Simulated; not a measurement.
{"step": "Si–H → H in one of that atom's back bonds", "site": "a dangling bond on Si, backed by two Si and one O", "place": "0.5 Å into the Si from interface 4, the lower (001) face of Si under SiO₂", "stack": "HfO₂/SiO₂ on Si(001) (model 2)", "series": ["H that leaves one passivated site, to end in a back bond (at H114, a dangling bond on Si, backed by two Si and one O) in a stack of HfO₂/SiO₂ on Si(001) (model 2), by the charge"], "model": "The clean cell has 289 atoms and is 10.9 × 10.9 Å in the plane. It repeats 16 Å of Si, 6 Å of amorphous SiO₂, 11 Å of amorphous HfO₂ and 6 Å of amorphous SiO₂, with no vacuum. The cell is a periodic stack of 16 Å of Si(001), at its own r²SCAN lattice in the plane, and 11 Å of amorphous HfO₂, of about 9.3 g/cm³, with 6 Å of amorphous SiO₂ between them on each side. The channel's two faces have 24 Si–O and 4 Si–H bonds, and 2 Si–Si between their own atoms. The film has just enough oxygen to close every shell. The learned potentials NEP89 and PET-MAD melted the film and cooled it over about 160 ps, with restraints that kept the faces' chosen bonds, the layers and a small dipole, and kept it from crystallising. It was chosen from several such quenches for a clean gap and a weak field in the channel, in r²SCAN. r²SCAN made and undid 48 defects in it, to let it settle, and relaxed its atoms and its period. A real interface has many local structures, and this is only one model. The disorder of so small a cell leaves a built-in field of about 0.6 V/nm in the film, in HSE06, which shifts its levels with depth.", "method": "Plane-wave PAW DFT in our DFT code, with waves that fade out about a cutoff of 510 eV and end at 561, the one k-point (¼, ¼, ¼) and 0.01 eV of Gaussian smearing. A model of springs sketched routes for this step, with its possible partners and the sides from which they meet. A learned potential followed those, and proposed 2 routes. The meta-GGA r²SCAN took a single point at each one's top, and relaxed the ends of each, with all atoms free in a fixed lattice. It ran a climbing-image nudged elastic band of five inner images on 2 of them, and the one with about the lowest top is given, with a preference for the named bonds and for low ends. The screened hybrid HSE06 then relaxed that route's ends and band again. The values in the double range-separated hybrid HISS are single points on HSE06's structures. The values in the GGA RPBE are single points on r²SCAN's structures. The periodic images of each stage's fitted dipole are removed by this study's own model of layered dielectrics. Every functional's start, top and end were solved with a search for lower electronic states. This is one step at one site of one model, and another mechanism can be lower. The energies have no vibrations, tunnelling or temperature.", "known_errors": "Against 10 measured activation energies of H₂'s reaction with dangling bonds and of the H's loss, with zero-point terms, HSE06 was 0.35 eV off on average (16% of their size). That missed our marks, but beat predicting no change between like cases. The others' mean misses were: HISS 0.36 eV (17%), r²SCAN 0.39 eV (18%). At the Si and Ge of a channel, its barriers counted from H₂ in the gas were on average 0.33 eV too low (21%), and its energies to free an H atom 0.48 eV too high (18%). Some of the measured barriers count from H₂ dissolved in the oxide, which could move that first error by 0.1 eV (6%) either way. Those are all in Si, SiGe, SiC or SiO₂, and no other material's, passivant's or step's energy was checked. In 162 cases drawn at random, a wider search from another seed found a top over 0.1 eV lower in r²SCAN for 11, by up to 1.05 eV (65% of its barrier). In 124 cases, VASP's r²SCAN barrier on the same structures differed by 0.01 eV on average (0.9%).", "conventions": "The reaction energy is the end's less the start's. Each is this route's own local minimum, with the reactants or the products side by side, and their lowest form can lie well under it. Atoms keep their numbers in the clean stack, but for added ones and the site's own H, which follow those, and z runs across the layers. Each near atom is given in one periodic image, so a bond may cross the cell's edge. An IAO charge is an atom's charge in our DFT code's intrinsic atomic orbitals.", "bonds_in_HSE06": {"broken": ["Si4–Si10"], "formed": ["Si10–H290"]}, "barrier_eV": {"HSE06": 2.04, "HISS": 2.26, "r²SCAN": 1.95, "RPBE": 1.81}, "reverse_barrier_eV": {"HSE06": 0.11, "HISS": 0.16, "r²SCAN": 0.09, "RPBE": 0.08}, "reaction_energy_eV": {"HSE06": 1.93, "HISS": 2.1, "r²SCAN": 1.87, "RPBE": 1.74}, "agreement_of_the_functionals": {"spread_of_the_barrier": "0.45 eV, or 22% of HSE06's barrier", "all_give_the_reaction_energy_one_sign": true}, "paths": {"HSE06": {"distance_along_it_angstrom": [0.0, 0.39, 0.72, 1.12, 1.5, 1.89, 2.42], "uncorrected_energy_eV": [0.0, 0.05, 0.21, 0.73, 1.63, 2.04, 1.93], "lengths_angstrom": {"Si4–Si10": [2.33, 2.31, 2.3, 2.32, 2.51, 2.75, 3.05], "Si10–H290": [3.23, 3.1, 2.88, 2.5, 2.17, 1.88, 1.59]}}, "r²SCAN": {"distance_along_it_angstrom": [0.0, 0.42, 0.91, 1.4, 1.87, 2.14, 2.39], "uncorrected_energy_eV": [0.0, 0.06, 0.41, 1.41, 1.95, 1.9, 1.87], "lengths_angstrom": {"Si4–Si10": [2.33, 2.31, 2.3, 2.48, 2.78, 2.93, 3.04], "Si10–H290": [3.23, 3.08, 2.69, 2.24, 1.89, 1.7, 1.62]}}}, "hydrogen's_vibrations_in_r²SCAN": {"moving_atoms_with_all_others_held": ["H290"], "harmonic_modes_per_cm": {"start": [639, 737, 2154], "top": ["346i", 737, 1858], "end": [639, 956, 1606]}, "zero_point_energy_to_add_eV": {"barrier": {"H": -0.058, "D": -0.041}, "reverse_barrier": {"H": -0.038, "D": -0.027}, "reaction_energy": {"H": -0.02, "D": -0.014}}}, "rates": {"about": "Estimates as (kT/h) exp(−barrier/kT), with any zero-point term above, and with no entropy or tunnelling. They are for atoms that already lie as at that end, so the supply of a reactant isn't in them. A barrier under 0.15 eV has none, nor has a path with no top between its ends, or an end that is held or that lies over a dip. The isotope ratio is from the harmonic partition functions of the modes above. An error of 0.1 eV is a factor of 18 at 125 °C, and of 6 at 400 °C.", "forward at 125 °C": {"log10_per_second": {"HSE06": -12.2, "HISS": -15.0, "r²SCAN": -11.0, "RPBE": -9.3}, "spread_in_decades": 5.7, "rate_over_that_with_D_for_every_moving_H": 1.8}, "forward at 400 °C": {"log10_per_second": {"HSE06": -1.7, "HISS": -3.3, "r²SCAN": -1.0, "RPBE": 0.0}, "spread_in_decades": 3.3, "rate_over_that_with_D_for_every_moving_H": 1.6}}, "electrons_in_HSE06": {"gap of Si, eV": 1.13, "start": {"iao_charges": {"H290": -0.09, "Si4": 0.69, "Si10": -0.15}}, "top": {"iao_charges": {"H290": -0.05, "Si4": 0.51, "Si10": -0.02}, "localised orbitals over the valence edge of Si": [{"eV": -0.32, "spin": "both", "filling": 1.0, "largest_shares": {"Si4": 0.16, "Si10": 0.08, "H290": 0.06, "Si15": 0.04}}, {"eV": -0.2, "spin": "both", "filling": 1.0, "largest_shares": {"Si4": 0.12, "Si10": 0.05, "H290": 0.03, "Si15": 0.03}}]}, "end": {"iao_charges": {"H290": -0.11, "Si4": 0.52, "Si10": 0.08}, "localised orbitals over the valence edge of Si": [{"eV": -0.36, "spin": "both", "filling": 1.0, "largest_shares": {"Si4": 0.27, "Si15": 0.12, "H290": 0.05, "O108": 0.04}}]}}, "ends_in_HSE06": {"start": [{"atom": "H290", "bonds_angstrom": {"Si4": 1.486}}, {"atom": "Si4", "bonds_angstrom": {"H290": 1.486, "O108": 1.642, "Si10": 2.328, "Si15": 2.334}, "bond_angles_degrees": [105.5, 105.6, 108.8, 109.8, 112.8, 113.8]}, {"atom": "Si10", "bonds_angstrom": {"Si1": 2.326, "Si4": 2.328, "Si18": 2.344, "Si19": 2.352}, "bond_angles_degrees": [101.1, 102.1, 112.0, 112.3, 113.9, 115.9]}], "end": [{"atom": "H290", "bonds_angstrom": {"Si10": 1.595, "Si4": 1.684}, "bond_angles_degrees": [136.9]}, {"atom": "Si4", "bonds_angstrom": {"O108": 1.657, "H290": 1.684, "Si15": 2.438}, "bond_angles_degrees": [96.5, 97.9, 100.5]}, {"atom": "Si10", "bonds_angstrom": {"H290": 1.595, "Si1": 2.325, "Si18": 2.332, "Si19": 2.349}, "bond_angles_degrees": [87.1, 103.3, 104.0, 115.5, 119.0, 122.3]}]}, "near_atoms_in_HSE06_angstrom": {"start": {"H290": [0.91, -0.7, -0.85], "Si4": [0.28, -1.29, 0.37], "Si10": [-0.89, 0.25, 1.66], "O108": [-0.83, -2.4, -0.1], "Si1": [-1.98, 1.84, 0.35], "O111": [-2.42, 1.2, -1.09], "O110": [-0.89, 2.99, -0.01], "Si18": [0.53, 1.61, 2.93], "Si15": [1.81, -2.45, 1.7], "Si13": [1.91, 2.93, 1.48], "Si19": [-2.34, -1.14, 2.88], "Si3": [-1.91, -3.58, 0.23], "O115": [3.84, 1.42, -1.28], "O123": [0.25, -3.96, -2.46], "Si29": [1.79, 0.27, 4.38], "Si7": [3.28, -3.6, 0.3], "O117": [2.47, -4.09, -1.02], "Si20": [0.46, -3.85, 3.02], "Si9": [-3.67, 2.94, 1.58], "Si28": [-0.96, -2.47, 4.28], "Si26": [-0.89, 2.98, 4.25], "Si276": [1.39, -4.96, -1.86], "Si25": [-3.61, 0.2, 4.35]}, "top, those over 0.1 Å from the start": {"H290": [0.0, 0.0, 0.0], "Si4": [0.48, -1.46, -0.07]}, "end, those over 0.1 Å from the start": {"H290": [-0.1, -0.07, 0.42], "Si4": [0.51, -1.49, -0.25], "Si10": [-0.93, 0.34, 1.72]}}, "other_routes_in_r²SCAN": ["It came to the given one's energies again."], "run_times": ["r²SCAN relaxation in our DFT code (289 atoms): 183 s on 16 vCPUs (AMD EPYC).", "r²SCAN single point with a search for lower states in our DFT code, 4 runs (289 atoms): 187 to 836 s each on 32 vCPUs (AMD EPYC, Intel Xeon).", "sketches of the reaction's routes from a model of springs: 6 s on 2 vCPUs (AMD EPYC).", "searches for saddles and their ends with a learned potential, and not DFT (289 atoms): 19 s on one shared H100.", "r²SCAN single point in our DFT code, 2 runs (289 atoms): 115 to 324 s each on 16 vCPUs (Intel Xeon).", "r²SCAN relaxation of a reaction's end in our DFT code, 4 runs (289 atoms): 193 to 272 s each on 16 vCPUs (AMD EPYC, AMD EPYC 9755, Intel Xeon).", "r²SCAN elastic band in our DFT code, 2 runs (289 atoms): 1,256 to 1,291 s each on 32 vCPUs (Intel Xeon).", "HSE06 relaxation in our DFT code (289 atoms): 627 s on 32 vCPUs (AMD EPYC).", "HSE06 single point with a search for lower states in our DFT code (289 atoms): 73 s on one H200.", "HSE06 relaxation of a reaction's end in our DFT code, 2 runs (289 atoms): 461 to 559 s each on 32 vCPUs (AMD EPYC, Intel Xeon).", "HSE06 elastic band in our DFT code (289 atoms): 139 s on one H100.", "HSE06 single point with a search for lower states in our DFT code, 3 runs (289 atoms): 75 to 77 s each on one H100.", "HISS single point with a search for lower states in our DFT code, 3 runs (289 atoms): 96 to 100 s each on one H100.", "HISS single point with a search for lower states in our DFT code (289 atoms): 122 s on one H200.", "RPBE single point with a search for lower states in our DFT code, 4 runs (289 atoms): 116 to 278 s each on 32 vCPUs (AMD EPYC, Intel Xeon).", "r²SCAN displacements of hydrogen in our DFT code, 3 runs (289 atoms): 410 to 593 s each on 16 vCPUs (Intel Xeon)."]}